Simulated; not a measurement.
{"formula": "Mg3ZnO4", "space_group": "P4/mmm", "property": "point defect", "of": {"defect": "Fe on Mg's site", "site": ["Mg", "1a", 0, 0, 0]}, "method": {"name": "r²SCAN supercell at one k-point, searched from several starting structures in PBEsol, corrected for its size, and set against HSE06's band edges", "program": "VASP 6.6.1, with our DFT code for the band edges and the permittivity, and pydefect 0.10.1 for the correction", "known_error": "Twenty-nine levels of Ti to Cu, nearly all in tetrahedral semiconductors, were 0.2 eV from measured ones on average, but both in gaps of over 3.5 eV were 0.8 too high; formation energies were 0.5 eV off for Schottky and Frenkel pairs, nearly all in halides, and a like calculation of neutral oxygen vacancies was 0.8 eV off."}, "notes": ["An electron that might trap itself beside it wasn't sought. Only the nearest neighbours are listed, so longer bonds may be left out.", "The remaining notes are on the crystal's structure and ground state.", "The gap in r²SCAN is typically 20 to 30% too narrow, by our tests."], "caution": "Some of these results are doubtful; see the notes after them.", "structure": {"cell": {"a": 2.987, "c": 8.439}, "sites": [["Mg", "1a", 0, 0, 0], ["Mg", "2h", 0.5, 0.5, 0.2505], ["Zn", "1b", 0, 0, 0.5], ["O", "1c", 0.5, 0.5, 0], ["O", "1d", 0.5, 0.5, 0.5], ["O", "2g", 0, 0, 0.2476]], "relaxed_in": "r²SCAN", "starting_structure": "a calculated one from the Alexandria database"}, "values": {"stable_charges": null, "transition_levels": null, "formation_energy_with_fermi_level_at_valence_band_top_eV": null, "formation_energy_with_fermi_level_in_mid_gap_eV": null}, "ground_state": {"method": "r²SCAN", "program": "our DFT code", "energy_above_hull_meV_per_atom": 24, "magnetic_order": "none"}, "notes_on_the_results": {"notes": ["Charges from +4 to −2 were calculated, in a supercell of 96 atoms whose images lie 10.3 Å apart. There, at one mean-value k-point, away from Γ, VASP relaxed 36 defect structures with PBEsol, and then, with r²SCAN, the best at each charge that the defect held. A relaxation stops, often at its first step in the second functional, once it is predicted to gain under 4 meV more in the first or 8 meV in the second, and that gain is counted. One that runs out of steps may have up to 50 meV left. The size correction (after Kumagai and Oba) uses a static permittivity of 11.9 to 12.4 by axis. Of two sites it is on the one that is lowest at a charge of 0, by 0.12 eV in PBEsol. Its other charges were started only there, and on another site its levels may differ.", "The band edges are HSE06's, by our DFT code, 4.5 eV apart. Aligned by the mean electrostatic potential, HSE06's valence-band top lies 1.00 eV below r²SCAN's, and its conduction-band bottom 0.18 eV above r²SCAN's, whose gap is 3.35 eV with the supercell's settings. Unless it is said below, a deep level stays put while those edges move, so its depth changes by that edge's shift.", "The defect's levels aren't settled, since at a charge of +4 and +3 a run didn't finish or didn't settle.", "The study goes on without counting those runs of the defect, so none of the numbers below is settled. That leaves no calculated state at a charge of +4 and +3, though one there may be stable. It may lie far lower, so any formation energy below may be far too high, and any charge beyond those that were calculated is a guess. As the Fermi level rises through the gap, the defect's charge goes from +2 to +1, then 0. (+2/+1) lies 0.40 eV above the valence-band top and 4.12 eV below the conduction-band bottom. (+1/0) lies 2.60 eV above the valence-band top and 1.92 eV below the conduction-band bottom.", "At a charge of 0, with four unpaired electrons and 92% of the atoms' spin on one Fe, it has 6 O at 2.10 to 2.17 Å, where Mg had 6 O at 2.10 Å. At a charge of +1, with five unpaired electrons and 85% of the atoms' spin on one Fe, it has 6 O at 2.03 to 2.07 Å, where Mg had 6 O at 2.10 Å. At a charge of +2, with four unpaired electrons and 87% of the atoms' spin on one Fe, it has 6 O at 1.88 to 2.04 Å, where Mg had 6 O at 2.10 Å.", "Formation energy, not settled: 0.31 eV with the Fermi level in mid-gap (−2.36 eV at the valence-band top and 0.65 eV at the conduction-band bottom), under the conditions of growth that favour the defect most, with chemical potentials, counted from the elements at 0 K, of 0.00 eV for Fe and −3.08 eV for Mg, in equilibrium with elemental Fe, solid MgO from the Materials Project and solid MgFe₂O₄ from the Materials Project. Where the energy is below zero, the defect would form until it had moved the Fermi level. These energies put the crystal 24 meV per atom above its competing phases of other formulas, which is within the functional's error, so it is taken as level with them, which narrows the chemical potentials' range or fixes them.", "At a charge of 0 the defect can capture a hole from the valence-band top, which frees 2.60 eV. Its luminescence isn't settled, since its levels aren't, so these numbers are only for information. The atoms then move, by 1.1 amu^½ Å in mass-weighted distance, and give 1.05 eV to phonons, so the emission peaks at 1.56 eV. Of that relaxation, 0.43 eV is the correction for the cell's size, mostly for the ions' polarisation beyond it. The motion and its forces are only those within the cell. By the forces that set off that motion, the phonons' mean energy is 70 meV, and so the Huang–Rhys factor is 15. That makes the band 0.64 eV wide at half its height in the cold, and 0.68 eV at 300 K. The two states' parabolas cross 0.58 eV up, which is the classical barrier to capture without light. Any error in HSE06's gap passes into these energies.", "At a charge of +4 and +3 at least one starting structure didn't settle, or rearranged the whole cell, and is left out. Where Fe has a partly filled d or f shell, its levels are less sure, since r²SCAN misplaces such a shell.", "Another form of this crystal is 2 meV per atom lower, so this one may be unstable to a distortion that this supercell can't hold."]}, "run_times": {"this_property": ["Our DFT code, r²SCAN single point (8 atoms, 128 k-points): 5 s on 4 vCPUs (AMD EPYC).", "Our DFT code, HSE06 single point with band energies (8 atoms, 147 k-points, bands at 3 k-points): 23 s on 16 vCPUs (AMD EPYC).", "Our DFT code, r²SCAN single point with band energies (8 atoms, 288 k-points, bands at 4 k-points): 7 s on 4 vCPUs (AMD EPYC).", "Our DFT code, r²SCAN DFPT Γ-point phonons, permittivity and Born charges with their ground state (8 atoms, 128 k-points, further k-points of its own for the field's response): 21 s on 4 vCPUs (AMD EPYC).", "pydefect, finite-size charge corrections, 34 runs: 2 to 4 s each on 4 vCPUs, summing to 83 s.", "Its runs, timed or not, include those on the perfect crystal, and any on an element, but not those behind its hull of competing phases."]}}